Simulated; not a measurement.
{"step": "a step that breaks Al128–O204, Al158–O183 and O215–H231 and forms In3–O212, Al133–O230, Al139–O204, Al158–O222 and O183–H231, which the search gave in place of O–H → H on another O, sought towards the channel's middle, in a cell of charge +1", "site": "one of the stack's own O atoms", "place": "5.2 Å into the amorphous Al₂O₃ from interface 1, bixbyite In₂O₃(001) under amorphous Al₂O₃", "stack": "amorphous Al₂O₃ on bixbyite In₂O₃(001)", "model": "The clean cell has 230 atoms and is 10.2 × 10.2 Å in the plane. It repeats 15 Å of bixbyite In₂O₃ and 12 Å of amorphous Al₂O₃, with no vacuum. The periodic stack has 15 Å of bixbyite In₂O₃(001), at its own lattice, and 12 Å of amorphous Al₂O₃, with two abrupt interfaces and no hydrogen. The glass was melted and quenched between the crystal's faces, with springs to keep the crystal whole, on the learned potential NEP89, and then annealed on the learned potential PET-MAD, while a restraint kept the layers from polarising along the normal. This one was chosen from 8 that r²SCAN relaxed, by their energies, gaps, built-in fields and odd coordinations. r²SCAN aged it by keeping whichever of 140 local disturbances lowered it, and relaxed its atoms and its period. It is one model of many possible local structures. The disorder of so small a cell leaves a built-in field of about 0.5 V/nm in the film, in HSE06, which shifts its levels with depth.", "method": "Plane-wave PAW DFT in our DFT code, with waves that fade out about a cutoff of 510 eV and end at 561, the one k-point (¼, ¼, ¼) and 0.01 eV of Gaussian smearing. A model of springs sketched routes for this step, with its possible partners and the sides from which they meet. PET-MAD and another learned potential followed those, and proposed 4 routes. The meta-GGA r²SCAN took a single point at each one's top, and relaxed the ends of each, with all atoms free in a fixed lattice. It ran a climbing-image nudged elastic band of five inner images on 1 of them. The screened hybrid HSE06 then relaxed that route's ends and band again. The values in the double range-separated hybrid HISS are single points on HSE06's structures. A charge's periodic images are removed by this study's own solution of Komsa and Pasquarello's model for layered dielectrics. A band edge is the bulk's in the same functional, lined up by the potential in its layer. Every functional's start, top and end were solved with a search for lower electronic states. This is one step at one site of one model, and another mechanism can be lower. The energies have no vibrations, tunnelling or temperature.", "known_errors": "Against 10 measured activation energies of H₂'s reaction with dangling bonds and of the H's loss, with zero-point terms, HSE06 was 0.35 eV off on average (16% of their size). That missed our marks, but beat predicting no change between like cases. The others' mean misses were: HISS 0.36 eV (17%), r²SCAN 0.39 eV (18%). At the Si and Ge of a channel, its barriers counted from H₂ in the gas were on average 0.33 eV too low (21%), and its energies to free an H atom 0.48 eV too high (18%). Some of the measured barriers count from H₂ dissolved in the oxide, which could move that first error by 0.1 eV (6%) either way. Those are all in Si, SiGe, SiC or SiO₂, and no other material's, passivant's or step's energy was checked. In 162 cases drawn at random, a wider search from another seed found a top over 0.1 eV lower in r²SCAN for 11, by up to 1.05 eV (65% of its barrier). In 124 cases, VASP's r²SCAN barrier on the same structures differed by 0.01 eV on average (0.9%).", "notes": ["The path was begun for the named step, so a more direct one between these ends can be much lower.", "In HSE06 and r²SCAN the step between the relaxed ends differs from its name, as O215–H231 also breaks and O181–H231 is parted at both ends.", "The two paths differ in whether Al133–O230 and Al150–O165 change, so some of the functionals' spread may come from that.", "HSE06's band came to another top than r²SCAN's, with an atom over 0.7 Å away. So their barriers differ by the route as well as by the functional, and the top's vibrations aren't those of HSE06's.", "An H lies between its bonds at only one of HSE06's and r²SCAN's tops. So r²SCAN's zero-point terms may not suit the hybrids' barriers, and neither the hybrids' rates nor an isotope ratio is given."], "conventions": "The reaction energy is the end's less the start's. Each is this route's own local minimum, with the reactants or the products side by side, and their lowest form can lie well under it. Atoms keep their numbers in the clean stack, but for added ones and the site's own H, which follow those, and z runs across the layers. Each near atom is given in one periodic image, so a bond may cross the cell's edge. An IAO charge is an atom's charge in our DFT code's intrinsic atomic orbitals. This thin cell's gap is wider than the bulk's, so it can hold a carrier on atoms that it would leave in a thick layer.", "bonds_in_HSE06": {"broken": ["Al128–O204", "Al158–O183", "O215–H231"], "formed": ["In3–O212", "Al133–O230", "Al139–O204", "Al158–O222", "O183–H231"]}, "barrier_eV": {"HSE06": 0.79, "HISS": 0.84, "r²SCAN": 1.23}, "reverse_barrier_eV": {"HSE06": 1.37, "HISS": 1.56, "r²SCAN": 1.73}, "reaction_energy_eV": {"HSE06": -0.58, "HISS": -0.72, "r²SCAN": -0.5}, "agreement_of_the_functionals": {"all_give_the_reaction_energy_one_sign": true}, "paths": {"HSE06": {"distance_along_it_angstrom": [0.0, 0.96, 2.22, 3.41, 4.71, 6.53, 8.58], "uncorrected_energy_eV": [0.0, 0.53, 0.64, 0.81, 0.56, -0.26, -0.61], "lengths_angstrom": {"In3–O212": [2.89, 2.91, 3.07, 3.1, 2.97, 2.53, 2.46], "Al128–O204": [2.06, 2.03, 1.95, 1.94, 2.04, 3.03, 3.14], "Al133–O230": [2.41, 2.15, 2.88, 2.97, 2.98, 2.82, 2.09], "Al139–O204": [2.43, 2.49, 2.59, 2.65, 2.62, 2.0, 1.97], "Al158–O183": [1.86, 1.83, 1.84, 1.89, 2.7, 3.2, 3.32], "Al158–O222": [3.25, 3.3, 3.18, 2.96, 2.08, 1.88, 1.82], "O181–H231": [1.83, 1.02, 0.98, 0.97, 1.0, 1.7, 1.88], "O183–H231": [2.84, 2.5, 2.27, 2.08, 1.62, 0.98, 0.97], "O215–H231": [0.97, 1.61, 1.87, 2.22, 2.66, 3.17, 3.22]}}, "r²SCAN": {"distance_along_it_angstrom": [0.0, 0.93, 1.88, 2.98, 3.95, 5.08, 6.07], "uncorrected_energy_eV": [0.0, 0.55, 0.67, 1.22, 0.14, -0.34, -0.52], "lengths_angstrom": {"In3–O212": [2.82, 2.86, 2.98, 3.0, 2.99, 2.61, 2.42], "Al128–O204": [2.12, 2.05, 1.98, 2.0, 2.11, 2.92, 3.15], "Al139–O204": [2.36, 2.45, 2.52, 2.46, 2.4, 2.03, 1.96], "Al150–O165": [2.29, 2.29, 2.14, 2.09, 1.97, 1.97, 1.98], "Al158–O183": [1.85, 1.83, 1.84, 2.08, 2.94, 3.2, 3.3], "Al158–O222": [3.25, 3.28, 3.2, 2.84, 1.92, 1.84, 1.83], "O181–H231": [1.82, 1.04, 0.99, 1.24, 1.75, 1.95, 1.9], "O183–H231": [2.84, 2.52, 2.26, 1.21, 0.98, 0.97, 0.97], "O215–H231": [0.98, 1.58, 1.86, 2.66, 3.03, 3.25, 3.23]}}}, "hydrogen's_vibrations_in_r²SCAN": {"moving_atoms_with_all_others_held": ["H231"], "harmonic_modes_per_cm": {"start": [909, 1073, 3325], "top": ["715i", 1210, 1745], "end": [466, 1033, 3509]}, "zero_point_energy_to_add_eV": {"barrier": {"H": -0.146, "D": -0.103}, "reverse_barrier": {"H": -0.127, "D": -0.09}, "reaction_energy": {"H": -0.018, "D": -0.013}}}, "rates": {"about": "Estimates as (kT/h) exp(−barrier/kT), with any zero-point term above, and with no entropy or tunnelling. They are for atoms that already lie as at that end, so the supply of a reactant isn't in them. A barrier under 0.15 eV has none, nor has a path with no top between its ends, or an end that is held or that lies over a dip. The isotope ratio is from the harmonic partition functions of the modes above. An error of 0.1 eV is a factor of 18 at 125 °C, and of 6 at 400 °C.", "forward at 125 °C": {"log10_per_second": {"r²SCAN": -0.8}}, "forward at 400 °C": {"log10_per_second": {"r²SCAN": 5.0}}, "reverse at 125 °C": {"log10_per_second": {"r²SCAN": -7.4}}, "reverse at 400 °C": {"log10_per_second": {"r²SCAN": 1.1}}}, "electrons_in_HSE06": {"gap of bixbyite In₂O₃, eV": 2.6, "start": {"iao_charges": {"H231": 0.37, "O181": -0.89, "O183": -0.88}}, "top": {"iao_charges": {"H231": 0.4, "O181": -0.71, "O183": -0.88}}, "end": {"iao_charges": {"H231": 0.39, "O181": -0.88, "O183": -0.77}}}, "ends_in_HSE06": {"start": [{"atom": "H231", "bonds_angstrom": {"O215": 0.973}}, {"atom": "O181", "bonds_angstrom": {"Al158": 1.835, "Al136": 1.836, "Al163": 1.86}, "bond_angles_degrees": [104.9, 123.8, 129.4]}, {"atom": "O183", "bonds_angstrom": {"Al153": 1.83, "Al158": 1.856, "Al160": 1.868}, "bond_angles_degrees": [111.4, 111.8, 136.5]}], "end": [{"atom": "H231", "bonds_angstrom": {"O183": 0.968}}, {"atom": "O181", "bonds_angstrom": {"Al158": 1.79, "Al136": 1.834, "Al163": 1.864}, "bond_angles_degrees": [107.0, 118.1, 122.8]}, {"atom": "O183", "bonds_angstrom": {"H231": 0.968, "Al153": 1.789, "Al160": 1.895}, "bond_angles_degrees": [111.6, 120.1, 123.1]}]}, "near_atoms_in_HSE06_angstrom": {"start": {"H231": [-1.2, -0.17, 0.59], "O181": [0.52, 0.21, 1.07], "O183": [-0.04, 2.02, -0.81], "Al136": [1.14, -1.27, 0.19], "O120": [1.0, -0.87, -1.54], "O215": [-2.04, -0.55, 0.91], "Al158": [1.4, 1.62, 0.29], "Al163": [-0.4, 0.32, 2.68], "Al153": [-1.84, 1.67, -0.82], "O184": [-0.05, -2.59, 0.53], "O176": [-2.45, 0.14, -1.53], "O178": [2.78, 0.81, -0.57], "O229": [0.61, 1.46, 3.53], "Al125": [-1.52, -2.38, 1.61], "O200": [-0.6, -1.43, 2.96], "Al147": [2.3, 0.14, -2.34], "Al134": [-3.32, -1.11, -0.44], "O170": [-2.83, 1.95, 0.59], "O197": [2.81, -1.69, 0.74], "Al160": [0.5, 2.86, -2.39], "O182": [-1.96, 1.01, 2.97], "Al141": [-3.3, 0.69, 1.84], "O119": [2.06, 1.94, -2.66], "O116": [-2.41, 3.01, -1.79], "O222": [3.53, 0.49, 2.47], "O219": [-0.39, 2.23, -3.74], "O171": [0.56, 4.57, -1.86], "O204": [2.99, 2.72, 3.68], "Al128": [2.08, 4.18, 2.53], "Al133": [4.04, 4.43, 0.27], "O230": [-3.71, 4.61, 0.22], "Al139": [2.79, 2.93, 6.09], "O212": [4.57, 2.64, 6.28], "In3": [-4.37, 3.49, 8.76]}, "top, those over 0.1 Å from the start": {"H231": [0.0, 0.0, 0.0], "O181": [0.64, -0.06, 0.72], "O183": [0.02, 1.96, -0.71], "Al136": [1.32, -1.64, -0.06], "O120": [1.08, -0.92, -1.65], "O215": [-1.94, -0.44, 0.99], "Al158": [1.54, 1.6, 0.36], "Al163": [-0.65, 0.2, 2.31], "Al153": [-1.78, 1.59, -0.67], "O184": [-0.02, -2.69, 0.5], "O178": [2.88, 0.82, -0.6], "O229": [0.6, 1.38, 2.73], "Al134": [-3.2, -1.1, -0.35], "O170": [-2.79, 1.99, 0.68], "O197": [2.98, -1.73, 0.64], "O182": [-2.03, 0.93, 3.09], "O116": [-2.31, 2.96, -1.67], "O222": [3.48, 0.54, 2.34], "O204": [2.84, 2.71, 3.55], "Al133": [3.74, 4.21, 0.31], "O230": [-3.49, 4.69, 0.42], "Al139": [2.76, 3.2, 6.16], "O212": [4.47, 2.68, 6.13]}, "end, those over 0.1 Å from the start": {"H231": [0.25, 1.27, -0.48], "O181": [0.73, 0.3, 1.06], "O183": [-0.26, 1.93, -0.96], "Al158": [2.25, 1.25, 1.1], "Al163": [-0.4, 0.38, 2.54], "Al153": [-2.02, 1.62, -0.83], "O176": [-2.55, 0.14, -1.59], "O178": [2.95, 0.83, -0.46], "O229": [0.72, 1.46, 3.46], "Al125": [-1.54, -2.22, 1.57], "O200": [-0.53, -1.37, 2.92], "Al134": [-3.24, -1.08, -0.38], "O170": [-2.94, 1.97, 0.58], "O119": [2.07, 1.94, -2.56], "O222": [3.4, 0.53, 2.31], "O204": [3.43, 2.37, 4.19], "Al128": [1.96, 4.47, 2.39], "Al133": [4.22, 4.48, 0.19], "O230": [-3.85, 4.59, 0.16], "Al139": [2.89, 2.86, 6.02], "O212": [4.7, 2.67, 6.61]}}, "run_times": ["r²SCAN relaxation in our DFT code (230 atoms): 73 s on 16 vCPUs (AMD EPYC).", "r²SCAN single point with a search for lower states in our DFT code, 4 runs (230 to 231 atoms): 100 to 199 s each on 16 vCPUs (AMD EPYC).", "sketches of the reaction's routes from a model of springs: 3 s on 2 vCPUs (AMD EPYC).", "searches for saddles and their ends with a learned potential, and not DFT (231 atoms): 20 s on one shared H100.", "r²SCAN single point in our DFT code, 4 runs (231 atoms): 44 to 52 s each on 16 vCPUs (AMD EPYC).", "r²SCAN relaxation of a reaction's end in our DFT code, 8 runs (231 atoms): 69 to 152 s each on 16 vCPUs (AMD EPYC).", "search of the reaction's routes with the learned potential PET-MAD (231 atoms): 1,002 s on 16 vCPUs (AMD EPYC).", "r²SCAN elastic band in our DFT code (231 atoms): 786 s on 16 vCPUs (AMD EPYC).", "HSE06 relaxation in our DFT code (230 atoms): 186 s on 16 vCPUs (AMD EPYC).", "HSE06 single point with a search for lower states in our DFT code (230 atoms): 371 s on 32 vCPUs (AMD EPYC).", "HSE06 relaxation of a reaction's end in our DFT code (231 atoms): 16 s on one H200.", "HSE06 relaxation of a reaction's end in our DFT code (231 atoms): 14 s on one H100.", "HSE06 elastic band in our DFT code (231 atoms): 83 s on one H200.", "HSE06 single point with a search for lower states in our DFT code, 3 runs (231 atoms): 28 to 40 s each on one H200.", "HISS single point with a search for lower states in our DFT code, 3 runs (231 atoms): 43 to 52 s each on one H200.", "HISS single point with a search for lower states in our DFT code (230 atoms): 462 s on 32 vCPUs (AMD EPYC).", "r²SCAN displacements of hydrogen in our DFT code, 3 runs (231 atoms): 106 to 228 s each on 16 vCPUs (AMD EPYC, Intel Xeon)."]}